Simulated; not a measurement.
{"formula": "LaCuOS", "space_group": "P4/nmm", "property": "the gap and the moments in HISS, a hybrid with two range separations", "method": {"name": "a middle-range hybrid, starting from the crystal as relaxed in r²SCAN", "program": "dft", "run_in": "HISS", "in_general": "HISS has exact exchange only at middle range (Lucero et al., 2012). Spin–orbit coupling and zero-point motion are left out. Allowing for those, in our tests it usually beat HSE06 in main-group semiconductors above 1.5 eV (tetrahedral ones mostly within 0.3), copper and silver halides, and wide-gap ionic crystals, though there it stays too narrow. Narrower gaps were too wide, and transition-metal oxides' by up to 3 eV. The DFT code gives the levels and the moments, and our own scripts find the band edges among them.", "caveats": ["The authors of HISS fitted its three parameters partly to the band gaps of a small set of solids, and this crystal may have been among them."]}, "notes": ["The DFT code calculated the crystal as relaxed in r²SCAN, with no atom moved, in HISS, which has exact exchange only at middle range, on PBE: at most 36%, where two electrons are 0.8 Å apart, and none where they meet or are far apart."], "values": {"band_gap_by_HISS_in_eV": 3.39, "excess_of_the_least_direct_gap_over_the_band_gap_by_HISS_in_eV": 0}, "structure": {"origin_choice": 2, "cell": {"a": 3.98, "c": 8.536}, "sites": [["La", "2c", 0.25, 0.25, 0.3515], ["Cu", "2a", 0.75, 0.25, 0], ["O", "2b", 0.75, 0.25, 0.5], ["S", "2c", 0.25, 0.25, 0.8419]], "relaxed_in": "r²SCAN", "starting_structure": "a measured one from the Crystallography Open Database"}, "notes_on_the_results": {"notes": ["Band gap (HISS): 3.39 eV, direct, at Γ. r²SCAN's own gap is 1.93 eV, and direct."]}, "run_times": {"this_calculation": ["HISS single point (8 atoms, 64 k-points): 13 s on 16 vCPUs (AMD EPYC)."]}}